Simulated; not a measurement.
{"formula": "Co3PdSe8", "space_group": "C2/m", "property": "magnetic ground state among collinear orders", "method": {"name": "r²SCAN+rVV10", "program": "dft", "known_error": "On metals of V to Ni other than oxides and halides in our tests, it told rightly whether a magnet has a net moment or is an antiferromagnet in 82 of 96, made strong magnets' net moments 14% too large on average, and gave moments to 13 of 22 that have no magnetic order. Its competing phases and elements may have used any of our builds. Put on one zero, their energies agreed within 0.13 meV per atom in nine of ten, but about one magnetic run in fifty ended in another state."}, "values": {"magnetic_order": "none", "kind_of_order_is_decided_in_this_method": true, "net_moment_μB_per_formula_unit": 0.0}, "structure": {"cell": {"a": 10.052, "b": 7.091, "c": 7.899, "beta": 128.91}, "sites": [["Co", "2a", 0, 0, 0], ["Co", "4f", 0.25, 0.25, 0.5], ["Pd", "2b", 0, 0.5, 0], ["Se", "4i", 0.0474, 0, 0.3364], ["Se", "4i", 0.4486, 0, 0.6473], ["Se", "8j", 0.2109, 0.2381, 0.1727]], "relaxed_in": "r²SCAN+rVV10", "starting_structure": "a calculated one from the Alexandria database"}, "ground_state": {"method": "r²SCAN+rVV10", "program": "dft", "energy_above_hull_meV_per_atom": 42}, "notes_on_the_results": {"notes": ["No lower state came from starting with parallel or opposed spins."]}}